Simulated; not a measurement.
{"formula": "MgCr2S4", "space_group": "Fd-3m", "property": "relaxed structure and formation energy", "method": {"name": "r²SCAN", "program": "dft", "known_error": "On compounds other than oxides and halides in our tests, it missed measured formation enthalpies by 0.06 eV per atom and volumes by 1.6% on average. Its competing phases and elements may have used any of our builds. Put on one zero, their energies agreed within 0.13 meV per atom in nine of ten, but about one magnetic run in fifty ended in another state."}, "notes": ["A learned potential took the relaxation's first steps, and DFT finished it. No distortion of lower symmetry was looked for, except any that an order of spins or orbitals brings, so the crystal may be unstable against one.", "The hull is built from a list of measured and predicted phases of these elements, in the same method. Most of those were relaxed by a learned potential and then loosely by DFT, which in a few left the potential's cell as it was.", "In our tests the cohesive energies of 22 transition metals missed by 0.4 eV per atom on average, and a compound carries its elements' errors in proportion.", "The formation energy is relative to hcp Mg, antiferromagnetic bcc Cr and orthorhombic S₈.", "The relaxed crystal is itself among the listed phases, one from the Materials Project.", "r²SCAN can choose the wrong magnetic order, or give one to a crystal that really has none."], "caution": "Some of these results are doubtful; see the notes after them.", "structure": {"origin_choice": 2, "cell": {"a": 10.179}, "sites": [["Mg", "8a", 0.125, 0.125, 0.125], ["Cr", "16d", 0.5, 0.5, 0.5], ["S", "32e", 0.2626, 0.2626, 0.2626]], "relaxed_in": "r²SCAN", "before_relaxation": {"source": "a calculated one from the Materials Project", "space_group": "Fd-3m", "origin_choice": 2, "cell": {"a": 10.178}, "sites": [["Mg", "8a", 0.125, 0.125, 0.125], ["Cr", "16d", 0.5, 0.5, 0.5], ["S", "32e", 0.2626, 0.2626, 0.2626]]}}, "values": {"formation_energy_eV_per_atom": -1.248, "energy_above_hull_meV_per_atom": 0, "cohesive_energy_eV_per_atom": 4.18, "band_gap_eV": 1.69, "gap_is_direct": false, "least_direct_gap_eV": 1.76, "density_g_per_cm3": 3.23, "volume_Å3_per_atom": 18.83, "magnetic_order": "ferromagnetic", "kind_of_order_is_decided_in_this_method": true, "net_moment_μB_per_formula_unit": 6.0, "dimensions_of_bonding": 3, "is_polar": false, "nearest_neighbours_Å": {"Cr–S": 2.42, "Mg–S": 2.43}, "neighbours": {"Mg": "4 S at 2.43 Å [MgS₄ tetrahedron]", "Cr": "6 S at 2.42 Å [CrS₆ octahedron, angles 84 to 96°]", "S": "3 Cr at 2.42 Å and 1 Mg at 2.43 Å"}, "shortest_distances_of_other_pairs_Å": {"Cr–Cr": 3.6}, "lowest_mixture_of_other_formulas": [{"formula": "Cr2S3", "space_group": "R-3", "share_of_atoms": 0.714, "formation_energy_eV_per_atom": -1.044, "structure_is_from": "the Materials Project"}, {"formula": "MgS", "space_group": "Fm-3m", "share_of_atoms": 0.286, "formation_energy_eV_per_atom": -1.677, "structure_is_from": "the Materials Project"}], "energy_above_that_mixture_meV_per_atom": -23}, "notes_on_the_results": {"notes": ["Through its 4 S, Mg shares corners with 12 Cr. Through its 6 S, Cr shares edges with 6 Cr, and corners with 6 Mg.", "Learned potentials relaxed some other structures of this formula and put them higher, and DFT didn't calculate them. The nearest are in space groups P-3m1 and P3m1, and are estimated to lie about 90 and 220 meV per atom higher.", "The band gap is indirect, from a point near k = (0.5, 0.5, 0) to X. Both edges of the gap belong to the majority spin. The least direct gap within one spin lies at X. Here k is in the reciprocal axes of the conventional cell.", "Without a U, the gap in r²SCAN of a compound with moments on an open d shell can be several times too narrow."]}, "run_times": {"relaxation_and_ground_state": ["r²SCAN single point, 8 runs: from 6 s (14 atoms, 4×4×4 k-mesh, light settings) to 20 s (28 atoms, 32 k-points, spin-polarised, light settings) on 4 vCPUs (AMD EPYC), summing to 1.8 min.", "r²SCAN single point (28 atoms, 108 k-points, spin-polarised): 17 s on 16 vCPUs (AMD EPYC).", "r²SCAN relaxation, 2 runs (spin-polarised, 5 steps): 6 s (14 atoms, 4×4×4 k-mesh) and 16 s (28 atoms, 25 k-points) on 16 vCPUs (AMD EPYC).", "r²SCAN single point with band energies, 2 runs (14 atoms, 6×6×6 k-mesh, spin-polarised): 8 s (bands at 21 k-points) and 10 s (bands at 13 k-points) on 16 vCPUs (AMD EPYC).", "r²SCAN single point with band energies (14 atoms, 6×6×6 k-mesh, bands at 10 k-points, spin-polarised): 16 s on 4 vCPUs (AMD EPYC).", "Together these used 23 vCPU-minutes."]}}